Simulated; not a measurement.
{"formula": "CsIrHBr6", "space_group": "P1", "property": "relaxed structure and formation energy", "method": {"name": "r²SCAN+rVV10", "program": "Our DFT code, and our DFT code for spin–orbit coupling, in r²SCAN's locally collinear form"}, "notes": ["The values with spin–orbit coupling rest on a further run, with no atom moved and the spins started along c. All the others leave it out. In our tests on six compounds, our DFT code and VASP differed by 0.01 eV per atom on average in the coupling's effect on the formation energy.", "The hull is built from a list of measured and predicted phases of these elements, in the same method. Most of those were relaxed by a learned potential and then loosely by DFT, which in a few left the potential's cell as it was.", "In our tests the cohesive energies of 22 transition metals missed by 0.4 eV per atom on average, and a compound carries its elements' errors in proportion.", "A label such as Br1 counts that element's sites, in the structure's order.", "The formation energy is relative to bcc Cs, fcc Ir, H₂ molecules and solid Br₂.", "Our list of phases has no other structure of this formula, so none was compared.", "Its gap is called direct or indirect in the zone of the magnetic cell, which is twice as large as the crystal's primitive cell and folds its bands.", "Its two gaps alone don't show whether spin–orbit coupling has inverted the bands.", "Without a U, the gap in r²SCAN+rVV10 of a compound with moments on an open d shell can be several times too narrow.", "The magnetic orders were compared without spin–orbit coupling, which is strong on Ir, and can change which is lowest.", "r²SCAN+rVV10 can choose the wrong magnetic order, or give one to a crystal that really has none."], "values": {"formation_energy_eV_per_atom": -0.643, "energy_above_hull_meV_per_atom": 85, "cohesive_energy_eV_per_atom": 2.82, "band_gap_eV": 0.13, "gap_is_direct": false, "least_direct_gap_eV": 0.2, "density_g_per_cm3": 4.75, "volume_Å3_per_atom": 31.31, "magnetic_order": "antiferromagnetic", "kind_of_order_is_decided_in_this_method": true, "net_moment_μB_per_formula_unit": 0.0, "formation_energy_with_spin_orbit_eV_per_atom": -0.658, "band_gap_with_spin_orbit_eV": 0.3, "dimensions_of_bonding": 3, "is_polar": true, "nearest_neighbours_Å": {"H–Br": 1.55, "Ir–Br": 2.43, "Cs–Br": 3.59}, "neighbours": {"Cs": "10 Br at 3.59 to 3.81 Å", "Ir": "6 Br at 2.43 to 2.53 Å [IrBr₆ octahedron]", "H": "1 Br at 1.55 Å, facing 1 Br at 1.96 Å (Br–H···Br 168°)", "Br1, Br3, Br4 and Br6": "1 Ir at 2.43 to 2.48 Å and 2 Cs at 3.59 to 3.78 Å", "Br2": "1 H at 1.96 Å (bonded to another atom), 1 Ir at 2.52 Å and 2 Cs at 3.77 and 3.81 Å", "Br5": "1 H at 1.55 Å and 1 Ir at 2.53 Å"}, "lowest_mixture_of_other_formulas": [{"formula": "Cs2IrBr6", "space_group": "Fm-3m", "share_of_atoms": 0.5, "formation_energy_eV_per_atom": -1.167, "structure_is_by_analogy": true}, {"formula": "HBr", "space_group": "Cmc2_1", "share_of_atoms": 0.222, "formation_energy_eV_per_atom": -0.264, "structure_is_from": "the Materials Project"}, {"formula": "IrBr3", "space_group": "C2/m", "share_of_atoms": 0.222, "formation_energy_eV_per_atom": -0.386, "structure_is_from": "the Materials Project"}, {"formula": "Br2", "share_of_atoms": 0.056}], "energy_above_that_mixture_meV_per_atom": 85}, "structure": {"cell": {"a": 6.024, "b": 6.499, "c": 7.225, "alpha": 89.3, "beta": 91.65, "gamma": 94.62}, "sites": [["Cs", "1a", 0, 0, 0], ["Ir", "1a", 0.7576, 0.326, 0.4993], ["H", "1a", 0.3048, 0.5511, 0.4034], ["Br", "1a", -0.0087, 0.4955, 0.7502], ["Br", "1a", 0.0179, 0.5016, 0.2692], ["Br", "1a", 0.5106, 0.1567, 0.7247], ["Br", "1a", 0.5323, 0.1792, 0.2351], ["Br", "1a", 0.5289, 0.6361, 0.4939], ["Br", "1a", 0.9856, 0.0289, 0.5031]], "relaxed_in": "r²SCAN+rVV10", "before_relaxation": {"source": "a calculated one from the Alexandria database", "space_group": "P1", "cell": {"a": 6.262, "b": 6.874, "c": 7.495, "alpha": 92.63, "beta": 96.33, "gamma": 96.08}, "sites": [["Cs", "1a", 0, 0, 0], ["Ir", "1a", 0.7842, 0.3184, 0.5021], ["H", "1a", 0.3235, 0.5297, 0.4188], ["Br", "1a", 0.0196, 0.484, 0.7684], ["Br", "1a", 0.0368, 0.4907, 0.3], ["Br", "1a", 0.5413, 0.1542, 0.6984], ["Br", "1a", 0.5555, 0.1747, 0.2234], ["Br", "1a", 0.5653, 0.6117, 0.5004], ["Br", "1a", 0.9985, 0.038, 0.5035]]}}, "notes_on_the_results": {"notes": ["DFT reaches this structure both by itself and after a learned potential has taken the relaxation's first steps. No distortion of lower symmetry was looked for, except any that an order of spins or orbitals brings, so the crystal may be unstable against one.", "Spin–orbit coupling takes its largest spin moment from 0.42 to 0.03 μB.", "The two runs' gaps are 0.30 eV with the coupling and 0.15 eV without it. The gap with the coupling is given as it stands, so its difference from the ground state's own gap includes the change of PAW data. The spins' common axis was held where it started, and another may be lower in energy.", "With spin–orbit coupling, Ir's spin density can point many ways within each atom, and r²SCAN has no unique form for that. The run with it takes the locally collinear form, which follows the spin's direction at each point. The gap and Ir's spin can depend strongly on that choice, and on the code. The projected form, which is our DFT code's default and takes only the spin along one axis, tends to give narrower gaps, and the multicollinear form wider ones. None is known to be the most accurate. We haven't tested this form's energies or densities of states against another code."], "on_the_method": {"known_error": "On compounds with a large volume per atom in our tests, it missed measured formation enthalpies by 0.06 eV per atom and volumes by 1.7% on average. Its competing phases and elements may have used any of our builds. Put on one zero, their energies agreed within 0.13 meV per atom in nine of ten, but about one magnetic run in fifty ended in another state."}}, "run_times": {"relaxation_and_ground_state": ["The learned potential PET-MAD, first guess at the structure, which DFT may not use (9 atoms): 14 s on 4 vCPUs (AMD EPYC).", "Our DFT code, r²SCAN+rVV10 single point (9 atoms, 36 k-points, spin-polarised): 12 s on 4 vCPUs (AMD EPYC).", "Our DFT code, r²SCAN+rVV10 single point, 26 runs: from 4 s (9 atoms, 96 k-points, light settings) to 87 s (18 atoms, 180 k-points, spin-polarised) on 16 vCPUs, summing to 8.9 min.", "Our DFT code, r²SCAN+rVV10 relaxation, 5 runs (spin-polarised): from 8 s (9 atoms, 60 k-points, 2 steps) to 35 s (18 atoms, 80 k-points, 6 steps) on 16 vCPUs, summing to 2.0 min.", "Our DFT code, r²SCAN+rVV10 single point with band energies, 2 runs (18 atoms, 180 k-points, spin-polarised): 86 s (bands at 60 k-points) and 2.4 min (bands at 155 k-points) on 16 vCPUs (Intel Xeon).", "Our DFT code, r²SCAN+rVV10 single point with band energies (18 atoms, 24 k-points, bands at 14 k-points, spin-polarised): 35 s on 16 vCPUs (Intel Xeon).", "Our DFT code, r²SCAN+rVV10+SOC single point with band energies (18 atoms, 24 k-points, bands at 14 k-points, with a search for the band edges over many further k-points): 3.9 min on 16 vCPUs (Intel Xeon).", "Together these used 5.1 vCPU-hours."]}}